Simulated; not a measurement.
{"property": "formation energy and charge levels of a defect in a 2D semiconductor or insulator", "host": "monolayer MoTe₂ (2H)", "formula": "MoTe2", "defect": "an interstitial of Pt inside the layer", "symbol": "Pt_i", "series": ["Interstitials in monolayer MoTe₂, with what is put in changing", "Monolayers with Pt as an interstitial, with the host changing"], "method": "Plane-wave PAW DFT in our DFT code, on a free-standing monolayer that repeats only in its plane, with no symmetry and no vibrations. r²SCAN+rVV10 made 109 rough relaxations in a cell of 36 sites at one k-point, from different sites, remade bonds, random moves and net spins, and from the lowest neutral shapes among 120 relaxations in the learned potential PET-MAD and in another. r²SCAN+rVV10 relaxed the lowest few at each charge in the main cell of 108 sites at Γ, and HSE06, which has no dispersion here, relaxed the lowest few of those, and each charge's shape at the next. r²SCAN+rVV10 also tried HSE06's lowest. rev-vdW-DF2 relaxed only r²SCAN+rVV10's lowest, or failing that HSE06's. Each of these three functionals has its own lattice, which is held. Forces were brought under 0.025 eV/Å. The charges from −2 to +2 were tried. The screened hybrid is a single point on HSE06's structure. It is r²SCAN with a share of exact exchange that follows the sheet's calculated screening, from 5% at short range to 100% at long range. Spin–orbit coupling is only in the values that name it, which are single points with any moment along the normal. Each listed charge's lowest state in the main cell was tested by our DFT code's search for lower electronic states. A charged cell is corrected to a lone defect by our own form of the dielectric-slab correction (after Komsa and others, Phys. Rev. X 4, 031044), with r²SCAN+rVV10's static polarisabilities and the far atoms' potentials.", "lab_check_and_known_error": "This kind missed its lab check for levels, sites and ionisation energies, and passed it for the type of doping. The levels were measured by tunnelling in Mo and W dichalcogenides on substrates, while these sheets are free, and are themselves uncertain by 0.1 to 0.35 eV. With spin–orbit shifts added, HSE06's one-electron levels missed 21 measured depths by 0.30 eV on average (14% of the gap, against a mark of 10%), mostly by being shallower, and ordered 87% of clearly different pairs rightly. Its charge transition levels missed 12 by 0.29 eV (15%), the screened hybrid's by 0.27 (14%), and both ordered only 55% rightly. HSE06 had the measured type of doping in 24 of 26 cases, and the site, shape or spin in 10 of 14, some of them measured on thicker crystals, and two hosts' ionisation energies missed by 3% on average. Before doubtful measurements were set aside those were 25 of 29, 10 of 15 and, for three hosts, 6%. No formation energy was checked against a measurement. In r²SCAN+rVV10, and mostly in Mo and W dichalcogenides, a cell about twice as large moved formation energies and levels by 0.02 eV on average (under 1% of the mean energy or gap), though a shallow carrier's can move by 0.2. In that functional VASP repeated 49 formation energies to 0.02 eV on average (0.7% of their mean size), and 99 levels to under 0.01 eV (0.3% of the gap). In 59 cases from across this kind, a search with three times the starts found an HSE06 state that was over 0.1 eV lower (4% of a typical gap) at 10 of 195 charges, by up to 0.85 eV, though at none in a Mo or W dichalcogenide.", "definitions": "A defect counts as named while its guests stay near their sites and no other atom leaves its own by most of a bond. Other defects of the same atoms, such as swaps, weren't searched in full. Charge transition levels are thermodynamic, between the lowest shapes and spins found at each charge, and include the weakly screened energy of charging a sheet in vacuum. Of the band gaps, only the screened hybrid's and G₀W₀'s have that energy too, so a level just beyond another method's edge (a negative depth) can be inside a free sheet's gap. The screened hybrid's depths can be a few tenths of an eV too large, as its gap is mostly wider than G₀W₀'s and lacks spin–orbit coupling. A substrate or a dielectric would narrow the gap, and make donors and acceptors shallower. A carrier spreads over the cell if its mean weight on the outer half of the atoms is over 60% of that on all. A charge that is only such a carrier isn't counted, and a method that doesn't hold a charge has no value for its levels. A defect that is positive at mid-gap acts as a donor, and one that is negative as an acceptor, while a neutral one may still be a deep trap. There two charges are given where a level lies within 0.1 eV, and a neutral defect's spread carrier counts as given up. The screening length is 2π times the in-plane polarisability. One-electron levels are Kohn–Sham eigenvalues above that method's valence band, aligned by the far atoms with no charge correction. They're among the ten bands on either side of the last filled one, less those that spread over the cell. Without spin or spin–orbit coupling each holds two electrons. HSE06's solid reservoirs have r²SCAN+rVV10's cells, which are scaled to its own minimum unless they hold layers, chains or molecules. In a limit that is rich in one of the host's elements, the monolayer sets the other's, and no further compound is considered. A method in which the monolayer is unstable against its elements has no such limits. Heights count from the bent sheet, and nearest atoms are in Å from the defect's middle, with z along the normal. Moments are Hirshfeld's. A small v is a vacancy.", "notes": ["HSE06 suits metals poorly, so its formation energies that rest on metallic Pt are less sure, though the levels don't rest on that. In HSE06, r²SCAN+rVV10 and rev-vdW-DF2 that metal has a cohesion of about 4.9, 6.1 and 5.9 eV an atom.", "Pt_i(+2) has another spin within 0.05 eV in HSE06, so its spin is undecided.", "Pt_i(0) has opposed moments in HSE06, which favours them, so it may be a broken-symmetry stand-in for the true spin state. Its largest moment is 0.7 μB there, and 0.0 in r²SCAN+rVV10.", "Pt_i(-1) has opposed moments in HSE06, which favours them, so it may be a broken-symmetry stand-in for the true spin state. Its largest moment is 0.7 μB there, and 0.5 in r²SCAN+rVV10.", "Pt_i(-2) has another spin within 0.05 eV in HSE06, so its spin is undecided.", "Pt_i(-2) has opposed moments in HSE06, which favours them, so it may be a broken-symmetry stand-in for the true spin state. Its largest moment is 0.7 μB there, and 0.5 in r²SCAN+rVV10."], "host_values": {"lattice_constants_Å": {"HSE06": [3.512], "r²SCAN+rVV10": [3.54], "rev-vdW-DF2": [3.538]}, "bonds_in_HSE06_Å": {"Mo–Te": [2.7]}, "band_gap_eV": {"HSE06": 1.57, "screened hybrid": 1.9, "r²SCAN+rVV10": 1.17, "rev-vdW-DF2": 1.11, "r²SCAN+rVV10 with spin–orbit coupling": 1.04, "G₀W₀ from r²SCAN, on HSE06's structure": 1.67}, "valence_band_from_the_vacuum_eV": {"HSE06": -5.22, "screened hybrid": -5.4, "r²SCAN+rVV10": -5.08, "rev-vdW-DF2": -5.08, "r²SCAN+rVV10 with spin–orbit coupling": -4.95}, "static_screening_length_in_r²SCAN+rVV10_Å": 67.6, "carriers_trapped_by_the_perfect_sheet": {"about": "In the same cells and methods, the sheet with no defect was searched for a pair of holes or of electrons that traps itself, from joined atoms and broken bonds, and in HSE06 for a single carrier, from a few distortions. A positive depth means that they are lower trapped than in the band, and a negative one that the state is metastable. No barrier to trapping was calculated, and none of this was checked against a measurement.", "states": [{"carriers": "an electron", "structure_in_HSE06": "No bond is made or broken. The largest moment is 0.78 μB, on Mo.", "transition": "(0/-1)", "below_the_conduction_band_eV": {"HSE06": -0.06, "screened hybrid": 0.02}}, {"carriers": "two electrons", "structure_in_HSE06": "No bond is made or broken. The largest moment is 0.80 μB, on Mo.", "transition": "(0/-2)", "below_the_conduction_band_eV": {"HSE06": -0.33, "screened hybrid": -0.24}}]}, "formation_energy_eV_per_formula_unit": {"HSE06": -1.0, "r²SCAN+rVV10": -0.66, "rev-vdW-DF2": -0.53}}, "formation_energy_when_neutral_eV": {"from fcc Pt": {"HSE06": 1.65, "r²SCAN+rVV10": 1.94, "rev-vdW-DF2": 1.95}}, "energy_released_as_the_free_neutral_atom_joins_the_sheet_eV": {"HSE06": 3.2, "r²SCAN+rVV10": 4.16, "rev-vdW-DF2": 3.95}, "charge_with_the_Fermi_level_at_mid_gap": {"HSE06": "0", "screened hybrid": "0", "r²SCAN+rVV10": "0", "rev-vdW-DF2": "0"}, "charges_stable_within_the_gap": {"HSE06": [1, 0, -1], "screened hybrid": [1, 0, -1]}, "charge_transition_levels": [{"transition": "(+2/+1)", "from_the_vacuum_eV": {"HSE06": -5.46, "screened hybrid": -5.44, "r²SCAN+rVV10": -5.5, "rev-vdW-DF2": -5.56, "r²SCAN+rVV10 with spin–orbit coupling": -5.49}, "above_the_valence_band_eV": {"HSE06": -0.24, "screened hybrid": -0.04, "r²SCAN+rVV10": -0.43, "rev-vdW-DF2": -0.48, "r²SCAN+rVV10 with spin–orbit coupling": -0.55}, "below_the_conduction_band_eV": {"HSE06": 1.81, "screened hybrid": 1.95, "r²SCAN+rVV10": 1.6, "rev-vdW-DF2": 1.59, "r²SCAN+rVV10 with spin–orbit coupling": 1.59}}, {"transition": "(+1/0)", "from_the_vacuum_eV": {"HSE06": -4.88, "screened hybrid": -4.81, "r²SCAN+rVV10": -4.86, "rev-vdW-DF2": -4.95, "r²SCAN+rVV10 with spin–orbit coupling": -4.84}, "above_the_valence_band_eV": {"HSE06": 0.33, "screened hybrid": 0.58, "r²SCAN+rVV10": 0.21, "rev-vdW-DF2": 0.13, "r²SCAN+rVV10 with spin–orbit coupling": 0.11}, "below_the_conduction_band_eV": {"HSE06": 1.24, "screened hybrid": 1.32, "r²SCAN+rVV10": 0.96, "rev-vdW-DF2": 0.98, "r²SCAN+rVV10 with spin–orbit coupling": 0.93}}, {"transition": "(0/-1)", "from_the_vacuum_eV": {"HSE06": -4.02, "screened hybrid": -4.03, "r²SCAN+rVV10": -4.08, "rev-vdW-DF2": -4.09, "r²SCAN+rVV10 with spin–orbit coupling": -4.06}, "above_the_valence_band_eV": {"HSE06": 1.2, "screened hybrid": 1.37, "r²SCAN+rVV10": 1.0, "rev-vdW-DF2": 0.99, "r²SCAN+rVV10 with spin–orbit coupling": 0.89}, "below_the_conduction_band_eV": {"HSE06": 0.37, "screened hybrid": 0.53, "r²SCAN+rVV10": 0.18, "rev-vdW-DF2": 0.12, "r²SCAN+rVV10 with spin–orbit coupling": 0.15}}, {"transition": "(-1/-2)", "from_the_vacuum_eV": {"HSE06": -3.48, "screened hybrid": -3.42, "r²SCAN+rVV10": -3.47, "rev-vdW-DF2": -3.45, "r²SCAN+rVV10 with spin–orbit coupling": -3.45}, "above_the_valence_band_eV": {"HSE06": 1.73, "screened hybrid": 1.98, "r²SCAN+rVV10": 1.6, "rev-vdW-DF2": 1.63, "r²SCAN+rVV10 with spin–orbit coupling": 1.49}, "below_the_conduction_band_eV": {"HSE06": -0.17, "screened hybrid": -0.07, "r²SCAN+rVV10": -0.43, "rev-vdW-DF2": -0.52, "r²SCAN+rVV10 with spin–orbit coupling": -0.45}, "notes_on_the_results": {"caution": ["In HSE06 and the screened hybrid the perfect sheet's own level for trapped electrons is deeper than this one or within 0.2 eV of it, so in this step the defect holds them little better, if at all."]}}], "agreement_of_the_methods": "HSE06, r²SCAN+rVV10 and rev-vdW-DF2 agree on the sign of the formation energy from the elements, and span 0.30 eV, or 15% of the largest. HSE06, screened hybrid, r²SCAN+rVV10 and rev-vdW-DF2 agree on its charge at mid-gap. From the vacuum, the 4 functionals' (+2/+1) levels span 0.12 eV, or 8% of HSE06's gap. From the vacuum, the 4 functionals' (+1/0) levels span 0.14 eV, or 9% of HSE06's gap. From the vacuum, the 4 functionals' (0/-1) levels span 0.07 eV, or 4% of HSE06's gap. From the vacuum, the 4 functionals' (-1/-2) levels span 0.06 eV, or 4% of HSE06's gap.", "states": [{"charge": 2, "method": "HSE06", "net_spin_μB": 2, "structure": "One Mo lies in the sheet's middle plane, in a hollow, with 1 Pt at 2.59 Å, 2 Mo at 2.59 Å and 6 Te at 2.69 (×2), 2.79 (×2) and 2.83 (×2) Å. One Pt lies 1.28 Å sideways from a site of Mo, with 4 Te at 2.57 (×2) and 2.68 (×2) Å and 3 Mo at 2.59, 2.78 and 2.84 Å. From it, that site's other neighbours are 2 Te at 3.93 Å.", "largest_moments_μB": ["Mo 0.55", "Mo 0.48", "Mo 0.46", "Mo 0.33", "Mo 0.20", "Mo 0.18", "Mo -0.11"], "Bader_charges_e": ["Mo +0.69", "Pt -0.69"], "one_electron_levels_in_the_gap_eV": {"HSE06": ["0.86: up, empty, 68% on Mo, 29% on Te", "1.07: up, empty, 52% on Mo, 38% on Te, 11% on Pt", "1.24: up, empty, 65% on Mo, 31% on Te", "1.47: up, empty, 75% on Mo, 23% on Te", "0.75: down, empty, 64% on Mo, 30% on Te, 6% on Pt", "0.91: down, empty, 69% on Mo, 29% on Te", "1.10 (×2): down, empty, 62% on Mo, 32% on Te, 6% on Pt", "1.54: down, empty, 78% on Mo, 20% on Te"], "r²SCAN+rVV10 with spin–orbit coupling": ["0.26: empty", "0.44: empty", "0.49: empty", "0.57 (×2): empty", "0.65: empty", "0.85: empty", "0.98: empty", "1.03: empty"]}, "charge_correction_eV": 2.6, "nearest_atoms": ["Mo -1.36 0.34 0.00", "Pt 1.23 0.16 0.00", "Te 2.03 -1.61 1.68", "Te 2.03 -1.61 -1.68", "Mo -3.70 -0.77 0.00", "Mo -1.59 2.92 0.00", "Te 0.15 1.79 1.84", "Te 0.15 1.79 -1.84", "Te -1.78 -1.62 1.79", "Te -1.78 -1.62 -1.79", "Mo 1.90 2.86 0.00", "Te -3.32 1.47 1.70", "Te -3.32 1.47 -1.70", "Mo 3.96 -0.60 0.00", "Te 3.66 1.56 -1.72", "Te 3.66 1.56 1.72", "Mo -1.74 -3.67 0.00", "Mo 1.99 -3.74 0.00"], "next_states_found": [{"higher_by_eV": {"HSE06": 0.01}, "net_spin_μB": 0, "structure": "One Mo lies in the sheet's middle plane, in a hollow, with 1 Pt at 2.59 Å, 2 Mo at 2.59 Å and 6 Te at 2.69 (×2), 2.79 (×2) and 2.83 (×2) Å. One Pt lies 1.28 Å sideways from a site of Mo, with 4 Te at 2.57 (×2) and 2.68 (×2) Å and 3 Mo at 2.59, 2.78 and 2.84 Å. From it, that site's other neighbours are 2 Te at 3.93 Å. Its moments are opposed (a broken-symmetry state), so this isn't a true gap between multiplets."}, {"higher_by_eV": {"HSE06": 0.3}, "net_spin_μB": 0, "structure": "One Mo lies in the sheet's middle plane, in a hollow, with 2 Mo at 2.58 Å, 1 Pt at 2.59 Å and 6 Te at 2.68 (×2), 2.81 (×2) and 2.83 (×2) Å. One Pt lies 1.19 Å sideways from a site of Mo, with 4 Te at 2.57 (×2) and 2.68 (×2) Å and 3 Mo at 2.59 and 2.83 (×2) Å. From it, that site's other neighbours are 2 Te at 3.92 Å. Of the host's atoms, these have drawn together: Mo–Mo from 3.51 to 3.15 Å."}]}, {"charge": 1, "method": "HSE06", "net_spin_μB": 1, "structure": "One Mo lies in the sheet's middle plane, in a hollow, with 1 Pt at 2.58 Å, 2 Mo at 2.59 Å and 6 Te at 2.69 (×2), 2.79 (×2) and 2.83 (×2) Å. One Pt lies 1.25 Å sideways from a site of Mo, with 4 Te at 2.56 (×2) and 2.66 (×2) Å and 3 Mo at 2.58, 2.78 and 2.80 Å. From it, that site's other neighbours are 2 Te at 3.92 Å.", "largest_moments_μB": ["Mo 0.56", "Mo 0.44", "Mo 0.20", "Mo 0.11", "Mo -0.11", "Mo -0.10", "Mo -0.07"], "Bader_charges_e": ["Mo +0.70", "Pt -0.71"], "one_electron_levels_in_the_gap_eV": {"HSE06": ["0.24: up, filled, 64% on Mo, 29% on Te, 7% on Pt", "0.96: up, empty, 69% on Mo, 28% on Te", "1.19: up, empty, 54% on Mo, 36% on Te, 10% on Pt", "1.38: up, empty, 69% on Mo, 29% on Te", "1.54: up, empty, 77% on Mo, 21% on Te", "0.25: down, filled, 65% on Mo, 29% on Te, 6% on Pt", "0.95: down, empty, 70% on Mo, 28% on Te", "1.13: down, empty, 71% on Mo, 27% on Te", "1.19: down, empty, 55% on Mo, 35% on Te, 10% on Pt", "1.55: down, empty, 78% on Mo, 20% on Te"], "r²SCAN+rVV10 with spin–orbit coupling": ["0.12 (×2): filled", "0.47: empty", "0.58: empty", "0.65 (×2): empty", "0.70: empty", "0.97: empty"]}, "charge_correction_eV": 0.67, "nearest_atoms": ["Mo -1.36 0.34 0.00", "Pt 1.22 0.15 0.00", "Te 2.03 -1.59 1.69", "Te 2.03 -1.59 -1.69", "Mo -1.58 2.91 0.00", "Mo -3.70 -0.77 0.00", "Te 0.17 1.78 1.83", "Te 0.17 1.78 -1.83", "Te -1.78 -1.62 1.79", "Te -1.78 -1.62 -1.79", "Mo 1.94 2.84 0.00", "Mo 3.93 -0.55 0.00", "Te -3.32 1.47 1.70", "Te -3.32 1.47 -1.70", "Te 3.70 1.58 1.73", "Te 3.70 1.58 -1.73", "Mo -1.72 -3.66 0.00", "Mo 1.98 -3.71 0.00"], "next_states_found": [{"higher_by_eV": {"HSE06": 0.11}, "net_spin_μB": 3, "structure": "One Mo lies in the sheet's middle plane, in a hollow, with 1 Pt at 2.58 Å, 2 Mo at 2.59 Å and 6 Te at 2.68 (×2), 2.80 (×2) and 2.83 (×2) Å. One Pt lies 1.23 Å sideways from a site of Mo, with 4 Te at 2.56 (×2) and 2.68 (×2) Å and 3 Mo at 2.58, 2.81 and 2.87 Å. From it, that site's other neighbours are 2 Te at 3.91 Å."}]}, {"charge": 0, "method": "HSE06", "net_spin_μB": 0, "structure": "One Mo lies in the sheet's middle plane, in a hollow, with 1 Pt at 2.58 Å, 2 Mo at 2.59 Å and 6 Te at 2.68 (×2), 2.79 (×2) and 2.83 (×2) Å. One Pt lies 1.27 Å sideways from a site of Mo, with 4 Te at 2.56 (×2) and 2.66 (×2) Å and 3 Mo at 2.58, 2.77 and 2.80 Å. From it, that site's other neighbours are 2 Te at 3.91 Å.", "largest_moments_μB": ["Mo -0.74", "Mo 0.70", "Mo 0.07", "Mo 0.06", "Mo -0.05"], "Bader_charges_e": ["Mo +0.70", "Pt -0.71"], "one_electron_levels_in_the_gap_eV": {"HSE06": ["0.21: up, filled, 69% on Mo, 31% on Te", "0.29: up, filled, 64% on Mo, 29% on Te, 7% on Pt", "1.11: up, empty, 69% on Mo, 29% on Te", "1.25: up, empty, 55% on Mo, 35% on Te, 10% on Pt", "1.57: up, empty, 76% on Mo, 22% on Te", "0.14: down, filled, 69% on Mo, 30% on Te", "0.33: down, filled, 65% on Mo, 28% on Te, 7% on Pt", "1.10: down, empty, 69% on Mo, 29% on Te", "1.26: down, empty, 55% on Mo, 35% on Te, 9% on Pt"], "r²SCAN+rVV10 with spin–orbit coupling": ["0.13 (×2): filled", "0.26 (×2): filled", "0.69 (×2): empty", "0.74 (×2): empty"]}, "nearest_atoms": ["Mo -1.35 0.33 0.00", "Pt 1.22 0.17 0.00", "Te 2.00 -1.61 1.67", "Te 2.00 -1.61 -1.67", "Mo -1.59 2.91 0.00", "Mo -3.70 -0.79 0.00", "Te 0.17 1.79 1.83", "Te 0.17 1.79 -1.83", "Te -1.77 -1.63 1.79", "Te -1.77 -1.63 -1.79", "Mo 1.95 2.84 0.00", "Mo 3.93 -0.57 0.00", "Te -3.32 1.46 1.70", "Te -3.32 1.46 -1.69", "Te 3.69 1.57 1.73", "Te 3.69 1.57 -1.73", "Mo -1.76 -3.67 0.00", "Mo 2.01 -3.75 0.00"], "next_states_found": [{"higher_by_eV": {"HSE06": 0.08}, "net_spin_μB": 2, "structure": "One Mo lies in the sheet's middle plane, in a hollow, with 1 Pt at 2.57 Å, 2 Mo at 2.59 Å and 6 Te at 2.68 (×2), 2.80 (×2) and 2.83 (×2) Å. One Pt lies 1.23 Å sideways from a site of Mo, with 4 Te at 2.56 (×2) and 2.66 (×2) Å and 3 Mo at 2.57, 2.80 and 2.82 Å. From it, that site's other neighbours are 2 Te at 3.91 Å."}, {"higher_by_eV": {"HSE06": 0.28}, "net_spin_μB": 0, "structure": "One Pt lies 0.81 Å from the sheet's middle plane, in a hollow, with 3 Mo at 2.48 Å and 6 Te at 2.58 (×3) and 3.18 (×3) Å. The sheet bends by 0.2 Å across the cell."}]}, {"charge": -1, "method": "HSE06", "net_spin_μB": 1, "structure": "One Mo lies in the sheet's middle plane, in a hollow, with 2 Mo at 2.57 and 2.62 Å, 1 Pt at 2.64 Å and 6 Te at 2.69 (×2), 2.76 (×2) and 2.81 (×2) Å. One Pt lies 1.33 Å sideways from a site of Mo, with 6 Te at 2.58 (×2), 2.63 (×2) and 3.27 (×2) Å and 3 Mo at 2.64 and 2.77 (×2) Å. From it, that site's other neighbours are 2 Te at 3.95 Å.", "largest_moments_μB": ["Mo -0.74", "Mo 0.71", "Mo 0.45", "Mo 0.29", "Mo 0.11", "Mo 0.09", "Pt 0.07"], "Bader_charges_e": ["Mo +0.66", "Pt -0.70"], "one_electron_levels_in_the_gap_eV": {"HSE06": ["0.25: up, filled, 69% on Mo, 31% on Te", "0.40: up, filled, 64% on Mo, 29% on Te, 7% on Pt", "0.62: up, filled, 60% on Mo, 34% on Te, 6% on Pt", "1.23: up, empty, 69% on Mo, 29% on Te", "0.20: down, filled, 69% on Mo, 30% on Te", "0.44: down, filled, 64% on Mo, 28% on Te, 8% on Pt", "1.28: down, empty, 69% on Mo, 29% on Te", "1.56: down, empty, 45% on Mo, 42% on Te, 13% on Pt"], "r²SCAN+rVV10 with spin–orbit coupling": ["0.17: filled", "0.23: filled", "0.32: filled", "0.36: filled", "0.56: filled", "0.81: empty", "0.85: empty", "1.03: empty"]}, "charge_correction_eV": 0.62, "nearest_atoms": ["Mo -1.38 0.35 0.00", "Pt 1.26 0.16 0.00", "Mo -1.62 2.91 0.00", "Te 2.00 -1.62 1.71", "Te 2.00 -1.62 -1.71", "Mo -3.74 -0.80 0.00", "Te 0.17 1.74 1.81", "Te 0.17 1.74 -1.81", "Te -1.78 -1.62 1.79", "Te -1.78 -1.62 -1.79", "Mo 3.92 -0.61 0.00", "Mo 1.94 2.85 0.00", "Te -3.36 1.42 1.68", "Te -3.36 1.42 -1.68", "Te 3.68 1.54 1.72", "Te 3.68 1.54 -1.72", "Mo -1.77 -3.67 0.00", "Mo 2.00 -3.74 0.00"], "next_states_found": [{"higher_by_eV": {"HSE06": 0.11}, "net_spin_μB": 3, "structure": "One Mo lies in the sheet's middle plane, in a hollow, with 2 Mo at 2.57 and 2.62 Å, 1 Pt at 2.64 Å and 6 Te at 2.69 (×2), 2.76 (×2) and 2.81 (×2) Å. One Pt lies 1.29 Å sideways from a site of Mo, with 4 Te at 2.58 (×2) and 2.63 (×2) Å and 3 Mo at 2.64 and 2.79 (×2) Å. From it, that site's other neighbours are 2 Te at 3.95 Å."}, {"higher_by_eV": {"HSE06": 0.12}, "net_spin_μB": 1, "structure": "One Mo lies in the sheet's middle plane, in a hollow, with 2 Mo at 2.57 and 2.63 Å, 1 Pt at 2.64 Å and 6 Te at 2.69 (×2), 2.76 (×2) and 2.81 (×2) Å. One Pt lies 1.29 Å sideways from a site of Mo, with 4 Te at 2.58 (×2) and 2.63 (×2) Å and 3 Mo at 2.64 and 2.79 (×2) Å. From it, that site's other neighbours are 2 Te at 3.95 Å. Its moments are opposed (a broken-symmetry state), so this isn't a true gap between multiplets."}]}, {"charge": -2, "method": "HSE06", "net_spin_μB": 2, "structure": "One Mo lies in the sheet's middle plane, in a hollow, with 2 Mo at 2.59 and 2.64 Å, 1 Pt at 2.64 Å and 6 Te at 2.69 (×2), 2.75 (×2) and 2.79 (×2) Å. One Pt lies 1.32 Å sideways from a site of Mo, with 6 Te at 2.58 (×2), 2.63 (×2) and 3.27 (×2) Å and 3 Mo at 2.64 and 2.77 (×2) Å. From it, that site's other neighbours are 2 Te at 3.96 Å.", "largest_moments_μB": ["Mo 0.73", "Mo 0.70", "Mo -0.65", "Mo 0.55", "Mo 0.32", "Mo 0.27", "Pt 0.11"], "Bader_charges_e": ["Mo +0.65", "Pt -0.69"], "one_electron_levels_in_the_gap_eV": {"HSE06": ["0.22: up, filled, 69% on Mo, 30% on Te", "0.43: up, filled, 64% on Mo, 28% on Te, 8% on Pt", "0.67: up, filled, 73% on Mo, 26% on Te", "0.72: up, filled, 59% on Mo, 34% on Te, 7% on Pt", "1.52: up, empty, 72% on Mo, 24% on Te", "0.30: down, filled, 69% on Mo, 30% on Te", "0.47: down, filled, 64% on Mo, 28% on Te, 7% on Pt", "1.49: down, empty, 66% on Mo, 31% on Te"], "r²SCAN+rVV10 with spin–orbit coupling": ["0.21: filled", "0.30: filled", "0.37 (×2): filled", "0.62 (×2): filled", "1.03: empty"]}, "charge_correction_eV": 2.53, "nearest_atoms": ["Mo -1.38 0.35 0.00", "Pt 1.26 0.16 0.00", "Te 1.99 -1.62 1.71", "Te 1.99 -1.62 -1.71", "Mo -1.64 2.93 0.00", "Te 0.16 1.75 1.79", "Te 0.16 1.75 -1.79", "Mo -3.76 -0.78 0.00", "Te -1.79 -1.65 1.76", "Te -1.79 -1.65 -1.76", "Mo 3.91 -0.62 0.00", "Mo 1.95 2.86 0.00", "Te -3.33 1.40 1.69", "Te -3.33 1.40 -1.69", "Te 3.68 1.53 1.72", "Te 3.68 1.53 -1.72", "Mo 2.00 -3.74 0.00", "Mo -1.79 -3.72 0.00"], "next_states_found": [{"higher_by_eV": {"HSE06": 0.04}, "net_spin_μB": 0, "structure": "One Mo lies in the sheet's middle plane, in a hollow, with 2 Mo at 2.59 and 2.64 Å, 1 Pt at 2.65 Å and 6 Te at 2.70 (×2), 2.75 (×2) and 2.78 (×2) Å. One Pt lies 1.32 Å sideways from a site of Mo, with 6 Te at 2.58 (×2), 2.63 (×2) and 3.26 (×2) Å and 3 Mo at 2.65 and 2.77 (×2) Å. From it, that site's other neighbours are 2 Te at 3.95 Å. Its moments are opposed (a broken-symmetry state), so this isn't a true gap between multiplets."}]}], "lowest_neutral_shapes_of_the_search": [{"method": "r²SCAN+rVV10, roughly, in the small cell", "above_the_lowest_eV": 0.0, "net_spin_μB": 0, "structure": "One Mo lies in the sheet's middle plane, in a hollow, with 1 Pt at 2.56 Å, 2 Mo at 2.59 Å and 6 Te at 2.70 (×2), 2.80 (×2) and 2.84 (×2) Å. One Pt lies 1.26 Å sideways from a site of Mo, with 3 Mo at 2.56, 2.76 and 2.81 Å and 6 Te at 2.57 (×2), 2.68 (×2) and 3.29 (×2) Å. From it, that site's other neighbours are 2 Te at 3.90 Å. Of the host's atoms, these have drawn together: Mo–Mo from 3.54 to 3.18 Å."}, {"method": "r²SCAN+rVV10, roughly, in the small cell", "above_the_lowest_eV": 0.17, "net_spin_μB": 0, "structure": "One Pt lies 0.74 Å from the sheet's middle plane, in a hollow, with 3 Mo at 2.45 and 2.50 (×2) Å and 6 Te at 2.58 (×2), 2.60, 3.17 (×2) and 3.22 Å."}, {"method": "r²SCAN+rVV10, roughly, in the small cell", "above_the_lowest_eV": 0.34, "net_spin_μB": 4, "structure": "One Mo lies in the sheet's middle plane, in a hollow, with 2 Mo at 2.59 and 2.62 Å, 1 Pt at 2.63 Å and 6 Te at 2.70 (×2), 2.77 (×2) and 2.81 (×2) Å. One Pt lies 1.29 Å sideways from a site of Mo, with 6 Te at 2.61 (×2), 2.67 (×2) and 3.25 (×2) Å and 3 Mo at 2.63, 2.79 and 2.82 Å. From it, that site's other neighbours are 2 Te at 3.94 Å. Of the host's atoms, these have drawn together: Mo–Mo from 3.54 to 3.19 Å."}, {"method": "r²SCAN+rVV10, roughly, in the small cell", "above_the_lowest_eV": 0.52, "net_spin_μB": 0, "structure": "One Mo lies 0.23 Å from the sheet's middle plane, in a hollow, with 1 Pt at 2.58 Å, 2 Mo at 2.60 Å and 6 Te at 2.71 (×2), 2.78 (×2), 2.85 and 2.87 Å. One Pt lies 0.57 Å along the normal and 0.75 Å sideways from a site of Mo, with 4 Te at 2.56, 2.60 and 2.74 (×2) Å and 3 Mo at 2.58 and 2.95 (×2) Å. From it, that site's other neighbours are 2 Te at 3.78 Å."}], "run_times": ["r²SCAN+rVV10 single point in our DFT code (36 atoms): 14 s on 4 vCPUs (AMD EPYC).", "r²SCAN+rVV10 rough relaxations of the search, up to eight in turn, in our DFT code, 23 runs (37 atoms): 58 to 1,253 s each on 4 vCPUs (AMD EPYC 9755).", "relaxations with a learned potential, and not DFT (37 atoms): 4 s on one shared H100.", "relaxations with the learned potential PET-MAD, and not DFT (37 atoms): 89 s on 16 vCPUs (AMD EPYC).", "r²SCAN+rVV10 single point in our DFT code, 7 runs (108 to 109 atoms): 46 to 424 s each on 16 vCPUs (AMD EPYC, Intel Xeon 6975P-C, Intel Xeon Platinum 8488C).", "r²SCAN+rVV10 relaxation in our DFT code, 17 runs (109 atoms): 218 to 883 s each on 16 vCPUs (AMD EPYC 9755, Intel Xeon 6975P-C, Intel Xeon Platinum 8488C).", "HSE06 single point in our DFT code (108 atoms): 14 s on one H100.", "HSE06 relaxation in our DFT code, 16 runs (109 atoms): 15 to 34 s each on one H100.", "HSE06 search for a lower electronic state in our DFT code, 5 runs (109 atoms): 57 to 68 s each on one H100.", "r²SCAN+rVV10 search for a lower electronic state in our DFT code, 4 runs (109 atoms): 993 to 1,309 s each on 16 vCPUs (AMD EPYC 9755, Intel Xeon 6975P-C).", "r²SCAN+rVV10 search for a lower electronic state in our DFT code, in which at least one calculation stopped for want of memory, 3 runs (109 atoms): 572 to 4,569 s each on 16 vCPUs (AMD EPYC 9755).", "r²SCAN+rVV10 search for a lower electronic state in our DFT code, 3 runs (109 atoms): 55 to 118 s each on one H100.", "screened hybrid single point in our DFT code (108 atoms): 43 s on one H200.", "screened hybrid single point with a search for a lower electronic state in our DFT code, 5 runs (109 atoms): 193 to 234 s each on one H100.", "rev-vdW-DF2 single point in our DFT code (108 atoms): 26 s on 16 vCPUs (AMD EPYC).", "rev-vdW-DF2 relaxation with a search for a lower electronic state in our DFT code, 5 runs (109 atoms): 111 to 529 s each on 16 vCPUs (AMD EPYC 9755, Intel Xeon 6975P-C).", "r²SCAN+rVV10 spin–orbit single point in our DFT code (108 atoms): 17 s on one H100.", "r²SCAN+rVV10 spin–orbit single point with a search for a lower electronic state in our DFT code, 5 runs (109 atoms): 34 to 96 s each on one H100."]}